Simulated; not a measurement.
{"film": "amorphous Ga–Zn oxide (Ga:Zn = 1:1)", "defect": "one added H", "method": "Plane-wave PAW DFT in VASP 6.6.1, with the potentials In_d, Ga_d_GW, Zn, O and H, at 450 eV, in a periodic amorphous cell of about 72 metal atoms, made self-consistent at the one k-point (¼, ¼, ¼). Each run begins with a rough one in PBEsol, which in a charged cell gives a BRMIX warning, as it starts from neutral atoms. Every run is a single point at a structure that r²SCAN relaxed in our DFT code, in a cell that a learned potential had quenched. A defect's structure is a minimum from a search about one site. It needn't be the lowest there, nor its charge the stable one. The cell has one defect for about 100 O, and a uniform background cancels any charge. Its O are matched to the perfect film's by the least movement, which also names any vacant site, and a distance from the defect is from the nearest of that site and its H. r²SCAN and LAK are meta-GGAs, and HSE06 is a screened hybrid. A shift is a core electron's binding energy, as XPS sees it, less its element's mean in the perfect cell. An initial-state shift has no hole, and is that of the depth of r²SCAN's 1s level, for the metals too. A shift with the hole comes from the cost in total energy of taking an electron from one atom's O 1s, In 3d, Ga 2p or Zn 2p shell and out of the cell, while the valence electrons relax, without spin, and the atoms and the other core electrons are held. That cost less the 1s level's depth is set against its mean over eight O, or two atoms of that metal, drawn at random from the perfect cell, and the difference is added to the initial-state shift. A defect's cell is aligned with the perfect one on the levels of the half of the atoms that lie furthest from the defect. The atoms described are any hydroxyl's O, the nearest metal to any H on metal and, where electrons are trapped, the nearby metal or pair of metals whose spheres gain most s electrons in r²SCAN. Beside an H, those must also match the metals that hold the electrons in our DFT code. If that leaves no O or no metal, the most changed one is added, which is that within 4 Å whose 1s level the defect moves most, up or down. In, Ga and Zn count as bonded to O within 2.65, 2.35 and 2.5 Å, and to H within 2.45, 2.2 and 2.25, and H to O within 1.3.", "film's_making": "The film is modelled by 8 cubic, periodic and stoichiometric cells of 162 atoms, with no surface and no hydrogen of their own. A learned potential cooled each from a melt, at 10 K/ps from 1,900 to 700 K, at no pressure. r²SCAN relaxed the cells to zero pressure, though a cube keeps a shear stress of about 1 GPa, and aged them: it put a vacancy (neutral, and +2) or a proton at each O, or a hydride beside each metal atom, relaxed, undid that and relaxed again, and kept any form that was over 0.04 eV lower with no O–O or metal–metal bond. A wider search can still find lower ones. A sputtered or ALD film isn't made so, and its structure may differ.", "known_errors": "An initial-state shift can have the wrong sign beside a defect: in our first 450 or so defects, r²SCAN's hole added 0.4 to 1.0 eV at a hydroxyl, and took 0.3 to 1.0 eV from a metal with trapped electrons, 0.2 ± 0.1 from a hydride's metal and 0.1 ± 0.2 from an O beside a vacancy. Beside a charged defect that was alone, with no free carriers, the shifts would be roughly 0.2 eV higher for each positive charge and lower for each negative one, which can be 100% of them, and that isn't added. The few drawn atoms leave the zero of the shifts with a hole unsure by about 0.04 eV, or 8% of a shift of 0.5 eV. In five defects' cells, a cutoff of 600 eV or four k-points moved r²SCAN's shifts by at most 0.01 eV, or 2% of their mean size. Between gases, such shifts were within about 5% of those of PySCF with all electrons, though each metal had only two or three gases. No larger cell was tried, and no second code has repeated a film.", "lab_check": "Against hydroxyls' measured O 1s shifts in eight crystalline hydroxides and oxyhydroxides, r²SCAN's were 14% (0.16 eV) off on average, mostly too small, which passes our bar of 25%. LAK's and HSE06's were 12% off. In amorphous InGaZnO₄, ZnGa₂O₄ and ZnAl₂O₄, seven separations of O 1s from a metal's line, less the same in that metal's own oxide, were 92% (0.23 eV) off in r²SCAN, which misses that bar, though the sources themselves scatter by 0.1 to 0.3 eV. The shifts of metal–metal bonds in GaSe and InSe had the right sign and were 33% too small, but are too few for a test. No shift at a vacancy or a hydride was checked.", "series": "XPS shifts: added H atoms in amorphous Ga–Zn oxide (Ga:Zn = 1:1)", "cell": {"name": "cell 7, site 150", "atoms_with_no_defect": "Ga36 Zn36 O90", "side_Å": 12.69, "film's_density_g/cm³": 5.17}, "charge": "+1", "hydrogen_is": "a hydroxyl", "atoms_within_4_Å_of_the_defect_or_described_below,_by_their_numbers_in_this_cell,_xyz_in_Å": "H 162: 0.00 0.00 0.00; O 88: -0.14 -0.74 0.63; O 129: 0.35 1.71 -0.32; Zn 40: 2.13 0.89 -0.01; Zn 68: -1.23 1.84 0.66; Ga 0: -1.12 -2.13 -0.18; Zn 65: 0.95 -0.79 2.23; O 153: -0.82 -1.59 -1.95; O 131: 2.21 -0.47 -1.67; Ga 21: 0.91 -1.52 -2.48; O 150: -2.86 0.79 0.96; O 85: 2.71 -0.01 1.60; Ga 6: 0.15 2.76 -1.88; O 147: -2.91 -1.90 -0.02; Zn 55: -3.48 -0.01 -0.71; O 135: 0.88 1.67 -3.13; Zn 49: -3.07 -0.99 1.83; O 134: -0.37 -3.67 0.35; O 111: -1.76 -2.10 2.71; O 158: 0.23 -0.19 3.88", "atoms": [{"line": "O 1s of atom 88", "is": "a hydroxyl's O", "neighbours_(and_how_many_O_each_metal_has)": "Ga at 1.88 Å (4 O), Zn at 1.94 Å (4 O); H at 0.981 Å", "from_the_defect_Å": 0.98, "in_the_perfect_film": "Ga at 1.84 Å (4 O), Zn at 1.89 Å (4 O), Zn at 2.07 Å (4 O)", "moved_from_there_Å": 0.24, "initial-state_shift_in_r²SCAN_eV": 0.97, "of_which_the_change_from_the_perfect_film_eV": 1.3, "shift_with_the_hole_eV": {"r²SCAN": 1.65, "LAK": 1.77, "HSE06": 1.69}}, {"line": "Zn 2p of atom 68", "is": "the most changed metal within 4 Å", "neighbours": "O at 1.87, 1.94 and 1.96 Å; nearest metal Zn at 2.85 Å", "from_the_defect_Å": 2.32, "in_the_perfect_film": "O at 1.89, 1.96, 2.07 and 2.22 Å; nearest metal Zn at 3.03 Å", "moved_from_there_Å": 0.52, "initial-state_shift_in_r²SCAN_eV": 1.09, "of_which_the_change_from_the_perfect_film_eV": 0.71, "shift_with_the_hole_eV": {"r²SCAN": 0.91, "LAK": 0.89, "HSE06": 0.94}}], "other_atoms_within_4_Å": {"columns": "the atom (and its neighbours), its distance from the defect in Å, its initial-state shift in r²SCAN, and the change in that from the perfect film, in eV", "rows": ["O 129 (GaZn2) 1.77 0.37 0.84", "Zn 40 (4 O) 2.31 0.44 0.46", "Ga 0 (4 O) 2.41 0.02 0.31", "Zn 65 (4 O) 2.55 0.14 0.31", "O 153 (Ga2Zn) 2.64 0.39 0.19", "O 131 (Ga2Zn2) 2.81 0.79 0.09", "Ga 21 (4 O) 3.05 0.21 0.10", "O 150 (Zn4) 3.12 0.34 0.20", "O 85 (GaZn3) 3.15 0.58 0.27", "Ga 6 (4 O) 3.34 -0.02 0.41", "O 147 (GaZn3) 3.48 0.11 0.19", "Zn 55 (4 O) 3.55 0.18 0.06", "O 135 (GaZn2) 3.65 -0.12 0.15", "Zn 49 (4 O) 3.70 0.17 0.09", "O 134 (GaZn2) 3.71 -0.07 0.08", "O 111 (GaZn2) 3.86 -0.21 0.05", "O 158 (GaZn2) 3.89 -0.28 0.11"]}, "initial-state_shifts_in_r²SCAN_of_the_cell's_89_O_other_than_a_hydroxyl's": {"mean_change_from_the_perfect_film_of_the_10_within_4_Å_eV": 0.22, "greatest_eV": {"here": 0.81, "at_the_same_sites_in_the_perfect_film": 0.78}, "number_over_+0.8_eV": {"here": 1, "at_the_same_sites_in_the_perfect_film": 0}}, "rough_addition_to_the_shifts_beside_the_defect_if_it_were_alone,_with_no_background_or_free_carriers,_as_a_point_charge_in_the_film's_calculated_static_permittivity_eV": 0.24, "mean_seconds_for_one_hole_on_16_vCPUs,_with_the_last_two_starting_from_r²SCAN's_orbitals": {"the start in PBEsol": 236, "r²SCAN": 300, "LAK": 360, "HSE06": 2318}, "run_times": ["r²SCAN ground state, with core levels and field gradients, in VASP, 2 runs (162 to 163 atoms): 429 to 645 s each on 16 vCPUs (AMD EPYC, Intel Xeon).", "single points with a core hole in r²SCAN, then LAK, then HSE06, in VASP, 2 runs (163 atoms): 3,129 to 3,304 s each on 16 vCPUs (AMD EPYC, Intel Xeon).", "LAK ground state, with core levels and field gradients, in VASP (163 atoms): 565 s on 16 vCPUs (Intel Xeon).", "HSE06 ground state, with core levels and field gradients, in VASP (163 atoms): 3,152 s on 16 vCPUs (AMD EPYC)."]}